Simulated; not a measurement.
{"formula": "PdCr2S4", "space_group": "Fd-3m", "property": "relaxed structure and formation energy", "method": {"name": "r²SCAN", "program": "dft", "known_error": "On magnetic metals in our tests, it missed measured formation enthalpies by 0.08 eV per atom and volumes by 2% on average. Its competing phases and elements may have used any of our builds. Put on one zero, their energies agreed within 0.13 meV per atom in nine of ten, but about one magnetic run in fifty ended in another state."}, "notes": ["A learned potential took the relaxation's first steps, and DFT finished it. No distortion of lower symmetry was looked for, except any that an order of spins or orbitals brings, so the crystal may be unstable against one.", "The hull is built from a list of measured and predicted phases of these elements, in the same method. Most of those were relaxed by a learned potential and then loosely by DFT, which in a few left the potential's cell as it was.", "In our tests the cohesive energies of 22 transition metals missed by 0.4 eV per atom on average, and a compound carries its elements' errors in proportion.", "The states at the Fermi level are averaged over about 0.1 eV.", "Our list of phases has no other structure of this formula, so none was compared.", "Without a U, r²SCAN can turn an insulating sulfide or selenide with moments into a metal, as r²SCAN did GaV₄S₈ in our tests, though most such metals had no gap in HSE06 either.", "r²SCAN can give a metal moments that are too large, or that the real one lacks, and can choose the wrong order."], "structure": {"origin_choice": 2, "cell": {"a": 9.968}, "sites": [["Pd", "8a", 0.125, 0.125, 0.125], ["Cr", "16d", 0.5, 0.5, 0.5], ["S", "32e", 0.261, 0.261, 0.261]], "relaxed_in": "r²SCAN", "before_relaxation": {"source": "a calculated one from the Alexandria database", "space_group": "Fd-3m", "origin_choice": 2, "cell": {"a": 9.952}, "sites": [["Pd", "8a", 0.125, 0.125, 0.125], ["Cr", "16d", 0.5, 0.5, 0.5], ["S", "32e", 0.2615, 0.2615, 0.2615]]}}, "values": {"formation_energy_eV_per_atom": -0.796, "energy_above_hull_meV_per_atom": 83, "cohesive_energy_eV_per_atom": 4.07, "band_gap_eV": 0.0, "states_at_fermi_level_per_eV_per_atom": 0.43, "unenhanced_sommerfeld_coefficient_mJ_per_K2_per_mol_of_atoms": 1.02, "density_g_per_cm3": 4.54, "volume_Å3_per_atom": 17.69, "magnetic_order": "ferrimagnetic", "kind_of_order_is_decided_in_this_method": true, "net_moment_μB_per_formula_unit": 4.61, "dimensions_of_bonding": 3, "is_polar": false, "nearest_neighbours_Å": {"Pd–S": 2.35, "Cr–S": 2.39}, "neighbours": {"Pd": "4 S at 2.35 Å [PdS₄ tetrahedron]", "Cr": "6 S at 2.39 Å [CrS₆ octahedron, angles 85 to 95°]", "S": "1 Pd at 2.35 Å and 3 Cr at 2.39 Å"}, "shortest_distances_of_other_pairs_Å": {"Cr–Cr": 3.52}, "lowest_mixture_of_other_formulas": [{"formula": "Cr2S3", "space_group": "R-3", "share_of_atoms": 0.714, "formation_energy_eV_per_atom": -1.044, "structure_is_from": "the Materials Project"}, {"formula": "PdS", "space_group": "P4_2/m", "share_of_atoms": 0.286, "formation_energy_eV_per_atom": -0.467, "structure_is_from": "the Materials Project"}], "energy_above_that_mixture_meV_per_atom": 83}, "notes_on_the_results": {"notes": ["Through its 4 S, Pd shares corners with 12 Cr. Through its 6 S, Cr shares edges with 6 Cr, and corners with 6 Pd.", "The formation energy is relative to fcc Pd (ferromagnetic in r²SCAN, unlike the real metal; the moments lower that metal by about 10 meV per Pd atom), antiferromagnetic bcc Cr and orthorhombic S₈."]}, "run_times": {"relaxation_and_ground_state": ["The learned potential PET-OMat, first guess at the structure, which DFT may not use (14 atoms): 9 s on 4 vCPUs (AMD EPYC).", "r²SCAN single point, 2 runs (14 atoms, spin-polarised): 16 s (4×4×4 k-mesh) and 19 s (5×5×5 k-mesh, light settings) on 4 vCPUs (AMD EPYC).", "r²SCAN relaxation, 3 runs (spin-polarised): from 13 s (14 atoms, 6×6×6 k-mesh, 5 steps) to 66 s (28 atoms, 108 k-points, 5 steps) on 16 vCPUs (AMD EPYC), summing to 2.2 min.", "r²SCAN single point, 7 runs (14 atoms): from 6 s (5×5×5 k-mesh, light settings) to 29 s (5×5×5 k-mesh, spin-polarised, light settings) on 4 vCPUs (AMD EPYC), summing to 2.2 min.", "r²SCAN single point, 11 runs (28 atoms, spin-polarised): from 10 s (64 k-points, light settings) to 42 s (245 k-points) on 16 vCPUs (AMD EPYC), summing to 3.9 min.", "r²SCAN single point with band energies (14 atoms, 7×7×7 k-mesh, bands at 45 k-points, spin-polarised): 9 s on 16 vCPUs (AMD EPYC).", "Together these used 1.9 vCPU-hours."]}}